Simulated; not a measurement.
{"formula": "Ni3Tl2S2", "space_group": "R-3m", "property": "surface energy and work function", "of": {"face": "(0 0 0 1)", "termination": "half a plane of Tl, with S at 0.85 Å beneath it as cut"}, "method": {"name": "r²SCAN on a slab", "program": "dft", "known_error": "In our r²SCAN tests on four faces of Fe and Ni, work functions were 0.25 to 1.0 eV too low, and Fe's mean surface energy matched measurement; other magnets' are untested."}, "notes": ["The slab was started in the crystal's magnetic order, and no other was tried at the face.", "The surface stress is rough: in our test on one face of a metal, it went from 0.8 to 1.9 N/m with the mesh and the thickness.", "The cut leaves half of one plane on each side, and a face that ends in a whole plane can have very different values.", "The slab is bare and stoichiometric. A learned potential (PET-OMat) chose its cut and starting positions, from which r²SCAN relaxed it. A reconstruction may have been missed, and no other thickness was tried.", "The values leave out spin–orbit coupling."], "caution": "Some of these results are doubtful; see the notes after them.", "structure": {"cell": {"a": 5.487, "c": 13.879}, "sites": [["Ni", "9d", 0.5, 0, 0.5], ["Tl", "3a", 0, 0, 0], ["Tl", "3b", 0, 0, 0.5], ["S", "6c", 0, 0, 0.2719]], "relaxed_in": "r²SCAN", "starting_structure": "a calculated one from the Materials Project", "slab": {"atoms": 42, "thickness_A": 13.9, "surface_cell": {"a": 5.49, "b": 9.5, "gamma": 90.0}}}, "values": {"surface_energy_J_per_m2": 0.33, "work_function_eV": 4.43, "tensile_surface_stress_averaged_over_directions_N_per_m": 1.4, "outer_atoms_move_out_from_slab_middle_A": {"Tl": 0.22}}, "ground_state": {"method": "r²SCAN", "program": "dft", "energy_above_hull_meV_per_atom": 0, "magnetic_order": "ferromagnetic", "kind_of_order_is_decided_in_this_method": false}, "notes_on_the_results": {"notes": ["The atoms of so soft a crystal can stay where the learned potential left them, with forces under the limit, so the outer atoms' moves are unsure.", "The cut breaks 11.5 Ni–Tl (2.80 Å) bonds per nm², besides 19.2 Tl–S (3.17 to 3.28 Å) contacts, for the two new faces together.", "Another cut of this face gives 0.35 J/m², as the mean of its two sides.", "The remaining notes are on the crystal's structure and ground state.", "The magnetic order is undecided, since the lowest states are too close to rank with confidence. DFT often gives a metal weak moments that the real one lacks, so this one's may not be real."]}, "run_times": {"this_property": ["The learned potential PET-OMat, first guess at the structure, which DFT may not use (7 atoms): 10 s on 4 vCPUs (AMD EPYC).", "The learned potential PET-OMat, screening and relaxations of candidate slabs, 3 runs (at most 96 atoms): from 49 s (1 face) to 4.1 min (12 faces) on 16 vCPUs, summing to 5.8 min.", "r²SCAN relaxation in a fixed cell, 4 runs (spin-polarised, cell with vacuum, 5 steps): from 59 s (21 atoms, 49 k-points) to 4.2 min (42 atoms, 28 k-points) on 16 vCPUs, summing to 9.2 min.", "r²SCAN single point, 8 runs (spin-polarised): from 27 s (7 atoms, 1,500 k-points) to 6.9 min (42 atoms, 60 k-points, cell with vacuum) on 16 vCPUs (Intel Xeon), summing to 23 min.", "Together these used 10 vCPU-hours.", "These runs were for 4 cuts of its faces together."]}}